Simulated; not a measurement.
{"formula": "Tl2Cu3(SeO3)6", "space_group": "P-1", "property": "magnetic ground state among collinear orders", "method": {"name": "r²SCAN+U (U = 3 eV on Cu)", "program": "dft", "known_error": "It can choose the wrong order, or give one to a crystal that really has none, and on three antiferromagnets of divalent Cu in our tests, r²SCAN with a U made the strongest coupling 1.3 to 1.9 times the measured one. Its competing phases and elements may have used one too. Put on one zero, their energies agreed within 0.13 meV per atom in nine of ten, but about one magnetic run in fifty ended in another state."}, "notes": ["The moments are spins alone, and a site's is that within a sphere whose radius is about 0.4 of its atom's shortest bond.", "A label such as Cu1 counts that element's sites, in the structure's order.", "The values with spin–orbit coupling rest on a further run, with no atom moved and the spins started along c. All the others leave it out.", "In our tests on ten oxides and oxychlorides of divalent Cu, the gap in r²SCAN with a U missed measured ones by 0.4 eV on average, and was from 1.0 too narrow to 0.4 too wide.", "Where Cu is beyond divalent, the gap and the moments can be false: r²SCAN with a U gave both to LaCuO₃, whose films are paramagnetic metals (Wang et al., arXiv:2504.07369, 2025)."], "caution": "Some of these results are doubtful; see the notes after them.", "structure": {"cell": {"a": 4.769, "b": 9.694, "c": 10.04, "alpha": 67.35, "beta": 81.8, "gamma": 78.82}, "sites": [["Tl", "2i", 0.443, 0.3157, 0.6789], ["Cu", "1a", 0, 0, 0], ["Cu", "2i", 0.2057, 0.5295, 0.0878], ["Se", "2i", 0.0891, 0.0773, 0.648], ["Se", "2i", 0.3088, 0.6461, 0.6763], ["Se", "2i", 0.3791, 0.2138, 0.0375], ["O", "2i", 0.0242, 0.9642, 0.8231], ["O", "2i", 0.0722, 0.7457, 0.3619], ["O", "2i", 0.1063, 0.3595, 0.0404], ["O", "2i", 0.128, 0.4935, 0.73], ["O", "2i", 0.2615, 0.1485, 0.9216], ["O", "2i", 0.371, 0.6977, 0.0946], ["O", "2i", 0.4248, 0.4226, 0.4233], ["O", "2i", 0.4345, 0.1068, 0.6379], ["O", "2i", 0.4772, 0.6207, 0.8237]], "relaxed_in": "r²SCAN+U (U = 3 eV on Cu)", "starting_structure": "a measured one from the Crystallography Open Database"}, "values": {"magnetic_order": "antiferromagnetic", "kind_of_order_is_decided_in_this_method": true, "net_moment_μB_per_formula_unit": 0.0, "site_moments_μB": {"Cu1": [0.69, -0.69], "Cu2": [0.72, -0.72], "O1": [0.05, -0.05], "O5": [0.05, -0.05], "O6": [0.04, -0.04], "O9": [0.06, -0.06]}, "with_spin_orbit": {"sizes_of_spin_moments_μB": {"Cu": 0.71}}, "without_it_on_the_same_k_points": {"sizes_of_spin_moments_μB": {"Cu": 0.71}}, "list_of_orders": [{"order": "the ground state's order (spins opposed in all of the Cu2–Cu2 pairs at 3.06 Å, all at 3.17 Å and none at 8.06 Å)", "energy_meV_per_magnetic_atom": -14.4}, {"order": "spins opposed in all of the Cu2–Cu2 pairs at 3.06 Å, all at 3.17 Å and all at 8.06 Å", "energy_meV_per_magnetic_atom": -14.4}, {"order": "spins opposed in all of the Cu2–Cu2 pairs at 3.06 Å, none at 3.17 Å and none at 8.06 Å", "energy_meV_per_magnetic_atom": -14.3}, {"order": "spins opposed in all of the Cu2–Cu2 pairs at 3.06 Å, none at 3.17 Å and all at 8.06 Å", "energy_meV_per_magnetic_atom": -14.3}, {"order": "parallel spins", "energy_meV_per_magnetic_atom": 0}]}, "ground_state": {"method": "r²SCAN+U", "program": "dft", "energy_above_hull_meV_per_atom": 0}, "notes_on_the_results": {"notes": ["By their coarse meshes of k-points, the list's energies can be several meV off.", "Spins are opposed in all of the Cu2–Cu2 pairs at 3.08 Å and in all at 3.17 Å. The spins form alternating (011) layers, 1.9 to 3.1 Å apart.", "This is the lowest state found from 18 collinear starts. The list's distances and energies, per Cu, are from rougher runs with fewer k-points, on the structure relaxed from parallel spins. With the two compared states relaxed and with the full k-points, this state lies 15.1 meV per Cu below parallel spins. The list leaves out further states, from −9.9 up.", "The electrons with a U may settle in several states, and this is the lowest that a search found in this cell."]}}